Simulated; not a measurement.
{"fragment": "CHCC(O)CHC", "formula": "C5H2O", "face": "Ir(211)", "about": "Part of a network of reactions for the thermal atomic layer deposition of Ir on itself. The slab was cut from the crystal at rev-vdW-DF2's lattice (a = 3.859 Å), and is 8.5 Å thick, with its lowest 50% of atoms held. It has (111) terraces three atoms wide, between (100) steps. In rev-vdW-DF2's tests of this slab with Cl, CO and an adatom, a finer k-mesh than the energies' moved an energy of adsorption by up to 0.008 eV (0.4%), a wider cell (where the site was the same) by 0.009 eV (0.5%), and more held layers by 0.02 eV (1.2%), where the percentages are of those energies' mean size.", "method": "Plane-wave PAW DFT. rev-vdW-DF2 made the structures and vibrations, from starts that learned potentials proposed, and r²SCAN+rVV10, optB88-vdW and RPBE are single points on those structures. optB88-vdW is close kin to rev-vdW-DF2, so their agreement shows little, and RPBE has no dispersion, so it binds large fragments too weakly. A star marks what is adsorbed. Each fragment is alone in its cell on a clean face, where a film that grows is crowded and rough. Energies are electronic, with no zero-point energy unless they say so. The slab is Ir72, with its lowest 36 atoms held, in a cell of 1.09 nm² by 25 Å, with a dipole correction. Its k-mesh is 2×2 shifted for structures and 3×3 shifted for energies, which are extrapolated from a Gaussian smearing of 0.2 eV. Each energy had a search for lower electronic states. rev-vdW-DF2's also tested for a magnet, and the other methods have spin only where it found one. Free molecules and solids were relaxed in rev-vdW-DF2 too, in cells and meshes of their own, and each method has one cutoff for them and the slab. Atoms count as bonded within 1.22 times the sum of their covalent radii plus 0.1 Å, and hollows of different stacking aren't told apart. Wavenumbers are with the slab held still, so by the reduced mass the stretch of a bond to one of its atoms is too low, by up to about half where that atom is much the lighter.", "search": "The learned potential PET-MAD relaxed 112 starts, which were made by docking it at random sites. It then tried 96 changes to the lowest. Another learned potential relaxed 144 more starts. DFT relaxed 5 of the proposed structures.", "known_errors": ["Against 9 binding energies of H, O and small molecules on Ru, Rh and Ir, derived from measurements, the mean absolute error was 0.33 eV (29% of the mean size) in rev-vdW-DF2, 0.49 (43%) in r²SCAN+rVV10, 0.33 (29%) in optB88-vdW and 0.29 (25%) in RPBE. In rev-vdW-DF2, all of them were too strong. RPBE's error is mostly that of NH₃ and two alkanes, which it binds too weakly or not at all. In rev-vdW-DF2, 7 differences between them of over 0.2 eV (0.61 on average) were 25% off, and 100% had the right sign. So rev-vdW-DF2 missed our pass mark (0.2 eV and 25%, with differences under 50% off and 85% right in sign). Trends between faces are barely tested. No measured case had a halogen, a precursor or a large ligand, or was on Mo or a compound.", "A random 75 early fragments were searched again, about three times as hard and from another seed. In rev-vdW-DF2 that found a state over 0.1 eV lower (3% of a mean formation energy) in 6 of them, by at most 0.8 eV. The larger ones among them had had about 50 to 65 starts on PET-MAD, where later ones have 112."], "first_starts_that_became_something_else_on_PET-MAD": {"CHCCCHC* + O*": 1, "CCHC(O)CC* + H*": 1, "CHCC(O)CC* + H*": 1, "cyclo[C(O)CCHCCH]*": 1}, "formation_energy_eV": {"reaction": "5 CH4(g) + H2O(g) → CHCC(O)CHC* + 10 H2(g)", "rev-vdW-DF2": 5.34, "r²SCAN+rVV10": 5.89, "optB88-vdW": 5.44, "RPBE": 7.06, "range": "1.72 eV, 29% of their mean size (0.55 eV without RPBE)", "signs": "agree"}, "in_rev-vdW-DF2": {"bonded": "C to 3 Ir; C to 1 Ir; C to 2 Ir (×2)", "bonds_to_the_slab_Å": {"C1–Ir(s)": [1.94, 2.03, 2.15], "C2–Ir(s)": [2.25], "C6–Ir(s)": [2.05, 2.18], "C7–Ir(s)": [1.99, 2.29]}, "own_bonds_Å": {"C1–C2": 1.43, "C2–H3": 1.09, "C2–C4": 1.49, "C4–O5": 1.22, "C4–C6": 1.51, "C6–C7": 1.4, "C7–H8": 1.1}, "bader_charge_e": -0.77, "bader_charges_e": {"C1": -0.39, "C2": -0.09, "H3": 0.09, "C4": 1.03, "O5": -1.07, "C6": -0.23, "C7": -0.21, "H8": 0.1}, "work_function_eV": {"clean": 5.53, "with_it": 5.63}, "d_band_centre_of_the_bonded_atoms_when_clean_eV": -2.05, "largest_move_of_a_slab_atom_Å": 0.19, "wavenumbers_cm-1": "83 165 237 256 287 339 363 460 525 582 616 680 740 760 814 857 1044 1069 1127 1286 1309 1678 3035 3072", "poses_and_their_eV_above_it_on_the_structures_mesh": [["C to 3 Ir; C to 1 Ir; C to 2 Ir (×2)", 0.0], ["C to 3 Ir; C to 1 Ir; C to 2 Ir (×2)", 0.09], ["C to 3 Ir; C to 1 Ir; C to 2 Ir (×2)", 0.17], ["C to 2 Ir (×3)", 0.4], ["C to 2 Ir; C to 1 Ir (×2)", 0.69]], "structure_Å": "C1 0.00 0.00 1.03; C2 -0.96 -0.90 1.58; H3 -0.68 -1.84 2.06; C4 -2.21 -0.22 2.02; O5 -3.00 -0.61 2.86; C6 -2.37 1.08 1.26; C7 -2.20 2.42 1.64; H8 -1.96 2.77 2.65; Ir(s) -0.92 -0.93 -0.67; Ir(s) -0.61 1.72 0.15; Ir(s) 1.69 -0.04 0.08; Ir(s) -3.08 0.87 -0.65; Ir(s) -2.72 3.53 0.08"}, "run_times": ["a search for a fragment's poses with the learned potential PET-MAD (80 atoms): 853 s on 16 vCPUs (Intel Xeon).", "relaxations with a learned potential, and not DFT (80 atoms): 23 s on one shared H100.", "rev-vdW-DF2 relaxation of a slab, 6 runs (72 to 80 atoms): 37 to 338 s each on 16 vCPUs (AMD EPYC, Intel Xeon).", "rev-vdW-DF2 single point on a slab, with a search for lower electronic states, 3 runs (72 to 80 atoms): 23 to 733 s each on 16 vCPUs (AMD EPYC, Intel Xeon).", "r²SCAN+rVV10 single point on a slab, with a search for lower electronic states, 2 runs (72 to 80 atoms): 120 to 431 s each on 16 vCPUs (AMD EPYC, Intel Xeon).", "optB88-vdW single point on a slab, with a search for lower electronic states, 2 runs (72 to 80 atoms): 48 to 62 s each on 16 vCPUs (AMD EPYC).", "RPBE single point on a slab, with a search for lower electronic states, 2 runs (72 to 80 atoms): 37 to 64 s each on 16 vCPUs (AMD EPYC).", "rev-vdW-DF2 force constants of an adsorbate by finite differences in the DFT code, 2 runs (80 atoms): 694 to 880 s each on 16 vCPUs (AMD EPYC, Intel Xeon)."]}